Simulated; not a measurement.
{"formula": "Al11O15N", "space_group": "P1", "property": "point defect", "of": {"defect": "N vacancy"}, "method": {"name": "HSE06 supercell at one k-point, with the atoms held where r²SCAN left them after a search in PBEsol, and corrected for its size", "program": "VASP 6.6.1, with our DFT code for the band gap and the permittivities, and pydefect 0.10.1 for the correction", "known_error": "Seven anion vacancies' levels were 0.5 eV from measured ones on average."}, "notes": ["Charges from +3 to −1 were calculated, in a supercell of 108 atoms whose images lie 11.1 Å apart. There, at one mean-value k-point, away from Γ, VASP relaxed twelve defect structures with PBEsol, and then, with r²SCAN, the best at each charge that the defect held. A relaxation stops, often at its first step in the second functional, once it is predicted to gain under 4 meV more in the first or 8 meV in the second, and that gain is counted. One that runs out of steps may have up to 50 meV left. The size correction (after Kumagai and Oba) uses a static permittivity of 8.5 to 9.1 by axis.", "But for a few atoms, the crystal's cell is nearly 2 copies of a smaller one. The smaller cell's bands and phonon branches are folded into this one's zone, so a gap may be direct, or a state or mode lie at Γ, only by that folding.", "Only the nearest neighbours are listed, so longer bonds may be left out.", "The remaining notes are on the crystal's structure and ground state.", "The gap in r²SCAN is typically 20 to 30% too narrow, by our tests."], "caution": "Some of these results are doubtful; see the notes after them.", "values": {"host_band_gap_eV": 5.96, "stable_charges": [3, 1, 0, -1], "further_charges_may_be_stable": true, "transition_levels": [{"charges": "+3/+1", "above_valence_band_eV": 1.65, "below_conduction_band_eV": 4.3}, {"charges": "+1/0", "above_valence_band_eV": 5.27, "below_conduction_band_eV": 0.69}, {"charges": "0/-1", "above_valence_band_eV": 5.68, "below_conduction_band_eV": 0.28}]}, "structure": {"cell": {"a": 5.58, "b": 5.642, "c": 7.872, "alpha": 89.85, "beta": 88.84, "gamma": 89.77}, "sites": [["Al", "1a", 0, 0, 0], ["Al", "1a", 0.0009, 0.4875, 0.0002], ["Al", "1a", 0.0145, 0.2455, 0.6168], ["Al", "1a", 0.0311, 0.7396, 0.3555], ["Al", "1a", 0.2668, 0.2421, 0.2382], ["Al", "1a", 0.2721, 0.7498, 0.7372], ["Al", "1a", 0.5007, 0.745, 0.1191], ["Al", "1a", 0.5196, 0.236, 0.8568], ["Al", "1a", 0.5343, 0.002, 0.4844], ["Al", "1a", 0.5328, 0.4884, 0.4743], ["Al", "1a", 0.7596, 0.7499, 0.738], ["O", "1a", 0.0163, 0.9745, 0.7453], ["O", "1a", 0.0171, 0.5157, 0.7461], ["O", "1a", 0.035, 0.4869, 0.2278], ["O", "1a", 0.0365, 0.9951, 0.2283], ["O", "1a", 0.242, 0.7405, 0.978], ["O", "1a", 0.2484, 0.2436, 0.9927], ["O", "1a", 0.2812, 0.2465, 0.4818], ["O", "1a", 0.283, 0.7342, 0.4968], ["O", "1a", 0.497, 0.4889, 0.245], ["O", "1a", 0.4975, 0.9958, 0.2508], ["O", "1a", 0.5161, 0.5079, 0.7297], ["O", "1a", 0.7531, 0.2488, 0.4987], ["O", "1a", 0.7619, 0.7383, 0.4896], ["O", "1a", 0.7754, 0.7425, 0.9853], ["O", "1a", 0.7877, 0.2458, 0.972], ["N", "1a", 0.5149, 0.9737, 0.727]], "relaxed_in": "r²SCAN", "starting_structure": "a calculated one from the Materials Project"}, "ground_state": {"method": "r²SCAN", "program": "our DFT code", "energy_above_hull_meV_per_atom": 53, "magnetic_order": "none"}, "notes_on_the_results": {"notes": ["VASP then ran HSE06 on five of the defect's structures and on the perfect cell, with the atoms held. Those are the states that were stable in r²SCAN or might become so, and the hybrid hasn't tested any other charge. The valence-band top is the perfect cell's highest level, moved by r²SCAN's step from its k-point to the true top, and the gap of 6.0 eV is HSE06's by our DFT code.", "As the Fermi level rises through the gap, the defect's charge goes from +3 to +1, then 0, then −1. (+3/+1) lies 1.65 eV above the valence-band top and 4.30 eV below the conduction-band bottom. It takes more than one electron at once, but there the charge +2 lies 0.08 eV higher, so near that a negative U isn't shown. (+1/0) lies 5.27 eV above the valence-band top and 0.69 eV below the conduction-band bottom. (0/−1) lies 5.68 eV above the valence-band top and 0.28 eV below the conduction-band bottom.", "Counting from the valence-band top, the study from r²SCAN's energies, in the same gap, has (+3/+2) at 1.70 eV; (+2/+1) at 1.72 eV; (+1/0) at 5.30 eV; (0/−1) at 5.88 eV.", "At a charge of +3, one Al atom nearby moves 1.1 Å away from the site, and then has 4 O at 1.71 to 2.07 Å. At a charge of +1, its 4 nearest Al (at first 1.80 to 1.92 Å away) move by up to 0.1 Å outwards and 0.1 Å inwards. At a charge of 0, with one unpaired electron and 38% of the atoms' spin on two Al, its 4 nearest Al (at first 1.80 to 1.92 Å away) move by up to 0.1 Å outwards and 0.1 Å inwards. At a charge of −1, its 4 nearest Al (at first 1.80 to 1.92 Å away) move by up to 0.1 Å outwards and 0.1 Å inwards.", "The study in r²SCAN has these doubts, which the hybrid hasn't tested. With the Fermi level at the valence-band top, O on N's site and a distant vacancy of O together cost 2.5 eV less, so there this vacancy may turn into such a pair.", "HSE06 often makes so wide a gap too narrow, by a few tenths of an eV or, in the widest, by over 2 eV, so levels may lie further from one edge or both than is given, and one just inside the true gap may be missed."]}, "run_times": {"this_property": ["Our DFT code, r²SCAN single point (27 atoms, 36 k-points): 31 s on 4 vCPUs (Intel Xeon Platinum 8375C).", "Our DFT code, HSE06 single point with band energies (27 atoms, 24 k-points, bands at 1 k-point): 1.7 min on 16 vCPUs (AMD EPYC).", "Our DFT code, r²SCAN single point with band energies (27 atoms, 72 k-points, bands at 4 k-points): 13 s on 16 vCPUs (AMD EPYC).", "Our DFT code, r²SCAN DFPT Γ-point phonons, permittivity and Born charges with their ground state (27 atoms, 36 k-points, further k-points of its own for the field's response): 62 s on 16 vCPUs (AMD EPYC).", "pydefect, finite-size charge corrections, 17 runs: 2 to 3 s each on 4 vCPUs, summing to 36 s.", "Its runs, timed or not, include those on the perfect crystal, and the semilocal search for the defect's structures."]}}